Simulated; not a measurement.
{"formula": "Au2NbVS4", "space_group": "P-6m2", "property": "Bader charges", "method": {"name": "r²SCAN, with Bader's analysis of the density", "program": "our DFT code", "known_error": "In our tests on over 100 crystals, our DFT code's and VASP's mean charges of an element differed by 0.01 e in the median, and by about 0.3 e at most, in perchlorates, where our DFT code's match a calculation with all the electrons."}, "notes": ["A Bader charge is not an oxidation state: in a salt it's usually smaller, and in an alloy it also counts how the atoms share the space.", "Our own script averages the atoms' charges, and gives any maximum of the density on a bond between two like atoms of a non-metal or metalloid to those atoms.", "Electrons between the atoms, as in an electride, count as an atom's unless the density has a maximum there.", "The values leave out spin–orbit coupling.", "The remaining notes are on the crystal's structure and ground state.", "r²SCAN can give a metal moments that are too large, or that the real one lacks, and can choose the wrong order."], "caution": "The crystal's structure or ground state is in some doubt; see the notes after the results.", "structure": {"cell": {"a": 3.319, "c": 15.202}, "sites": [["Au", "2g", 0, 0, 0.2549], ["Nb", "1c", "1/3", "2/3", 0], ["V", "1f", "2/3", "1/3", 0.5], ["S", "2g", 0, 0, 0.102], ["S", "2g", 0, 0, 0.4072]], "relaxed_in": "r²SCAN", "starting_structure": "a calculated one from the Open Quantum Materials Database"}, "values": {"mean_charges_e": {"Au": 0.17, "Nb": 1.52, "V": 1.45, "S": -0.83}, "mean_basin_volumes_Å3": {"Au": 22.9, "Nb": 13.0, "V": 9.5, "S": 19.2}}, "ground_state": {"method": "r²SCAN", "program": "our DFT code", "energy_above_hull_meV_per_atom": 3, "magnetic_order": "antiferromagnetic"}, "notes_on_the_results": {"notes": ["The remaining notes are on the crystal's structure and ground state.", "In its magnetic order, a distortion strains the crystal by up to 0.3% and shifts atoms by up to 0.03 Å, which is averaged out in the structure that is given.", "The ground state's bands, in r²SCAN, touch or overlap only slightly, and that functional can close a real gap.", "The ground state leaves out spin–orbit coupling, which would change its few states at the Fermi level."]}, "run_times": {"this_property": ["Our DFT code, r²SCAN single point with Bader charges, 2 runs (16 atoms, 140 k-points, spin-polarised): 69 to 99 s each on 16 vCPUs (AMD EPYC)."]}}